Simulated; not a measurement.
{"formula": "Nb3MoGa2C2", "space_group": "P3m1", "property": "relaxed structure and formation energy", "method": {"name": "r²SCAN", "program": "dft", "known_error": "On alloys and other crystals with few anions or none in our tests, it missed measured formation enthalpies by 0.05 eV per atom and volumes by 1.5% on average. Its competing phases and elements may have used any of our builds. Put on one zero, their energies agreed within 0.13 meV per atom in nine of ten, but about one magnetic run in fifty ended in another state."}, "notes": ["A learned potential took the relaxation's first steps, and DFT finished it. No distortion of lower symmetry was looked for, except any that an order of spins or orbitals brings, so the crystal may be unstable against one.", "The hull is built from a list of measured and predicted phases of these elements, in the same method. Most of those were relaxed by a learned potential and then loosely by DFT, which in a few left the potential's cell as it was.", "In our tests the cohesive energies of 22 transition metals missed by 0.4 eV per atom on average, and a compound carries its elements' errors in proportion.", "The states at the Fermi level are averaged over about 0.1 eV.", "A label such as Nb1 counts that element's sites, in the structure's order.", "The formation energy is relative to bcc Nb, bcc Mo, α-Ga and graphite.", "Our list of phases has no other structure of this formula, so none was compared."], "structure": {"cell": {"a": 3.13, "c": 13.32}, "sites": [["Nb", "1a", 0, 0, 0], ["Nb", "1a", 0, 0, 0.3244], ["Nb", "1b", "1/3", "2/3", 0.5082], ["Mo", "1b", "1/3", "2/3", 0.8242], ["Ga", "1a", 0, 0, 0.67], ["Ga", "1b", "1/3", "2/3", 0.1624], ["C", "1c", "2/3", "1/3", 0.4162], ["C", "1c", "2/3", "1/3", 0.9075]], "relaxed_in": "r²SCAN", "before_relaxation": {"source": "a calculated one from the Open Quantum Materials Database", "space_group": "P3m1", "cell": {"a": 3.143, "c": 13.429}, "sites": [["Nb", "1a", 0, 0, 0], ["Nb", "1a", 0, 0, 0.3227], ["Nb", "1b", "1/3", "2/3", 0.5058], ["Mo", "1b", "1/3", "2/3", 0.8246], ["Ga", "1a", 0, 0, 0.6687], ["Ga", "1b", "1/3", "2/3", 0.1615], ["C", "1c", "2/3", "1/3", 0.414], ["C", "1c", "2/3", "1/3", 0.9074]]}}, "values": {"formation_energy_eV_per_atom": -0.487, "energy_above_hull_meV_per_atom": 40, "cohesive_energy_eV_per_atom": 6.22, "band_gap_eV": 0.0, "states_at_fermi_level_per_eV_per_atom": 0.4, "unenhanced_sommerfeld_coefficient_mJ_per_K2_per_mol_of_atoms": 0.95, "density_g_per_cm3": 7.91, "volume_Å3_per_atom": 14.13, "magnetic_order": "none", "dimensions_of_bonding": 3, "is_polar": true, "nearest_neighbours_Å": {"Mo–C": 2.12, "Nb–C": 2.18, "Mo–Ga": 2.74, "Nb–Ga": 2.81}, "neighbours": {"Nb1": "3 C at 2.19 Å, 3 Ga at 2.82 Å, 3 Mo at 2.96 Å and 6 Nb at 3.13 Å", "Nb2 and Nb3": "3 C at 2.18 Å, 3 Ga at 2.81 to 2.82 Å and 9 Nb at 3.04 to 3.13 Å", "Mo": "3 C at 2.12 Å, 3 Ga at 2.74 Å, 3 Nb at 2.96 Å and 6 Mo at 3.13 Å", "Ga1": "3 Mo at 2.74 Å, 3 Nb at 2.81 Å and 6 Ga at 3.13 Å [anticuboctahedron]", "Ga2": "6 Nb at 2.82 Å and 6 Ga at 3.13 Å [anticuboctahedron]", "C1": "6 Nb at 2.18 Å [CNb₆ octahedron]", "C2": "3 Mo at 2.12 Å and 3 Nb at 2.19 Å [CMo₃Nb₃ octahedron, angles 87 to 95°]"}, "lowest_mixture_of_other_formulas": [{"formula": "Nb3GaC2", "space_group": "P6_3/mmc", "share_of_atoms": 0.75, "formation_energy_eV_per_atom": -0.642, "structure_is_by_analogy": true}, {"formula": "MoGa2", "space_group": "Cmcm", "share_of_atoms": 0.15, "formation_energy_eV_per_atom": -0.184, "structure_is_from": "Alexandria"}, {"formula": "Mo3Ga", "space_group": "Pm-3n", "share_of_atoms": 0.1, "formation_energy_eV_per_atom": -0.187, "structure_is_from": "the Materials Project"}], "energy_above_that_mixture_meV_per_atom": 40}, "notes_on_the_results": {"notes": ["Through its 3 C, Nb1 shares edges with 3 Mo, and corners with 6 Nb (Nb–C–Nb 91°) and 3 Mo. Through their 3 C, Nb2 and Nb3 each share edges with 3 Nb, and corners with 9 Nb (Nb–C–Nb 92 to 180°). Through its 3 C, Mo shares edges with 3 Nb, and corners with 3 Nb and 6 Mo (Mo–C–Mo 95°). That count leaves out Ga.", "No lower state came from starting with parallel or opposed spins."]}, "run_times": {"relaxation_and_ground_state": ["The learned potential PET-MAD, first guess at the structure, which DFT may not use (8 atoms): 11 s on 4 vCPUs (AMD EPYC).", "r²SCAN single point, 7 runs: from 9 s (8 atoms, 288 k-points, light settings) to 28 s (16 atoms, 144 k-points, spin-polarised, light settings) on 4 vCPUs (AMD EPYC), summing to 1.8 min.", "r²SCAN single point, 2 runs (16 atoms, 144 k-points, spin-polarised, light settings): 12 to 16 s each on 16 vCPUs (AMD EPYC).", "r²SCAN relaxation, 2 runs (8 atoms): 11 s (972 k-points, 4 steps) and 12 s (432 k-points, 5 steps) on 16 vCPUs (AMD EPYC).", "r²SCAN single point with band energies (8 atoms, 441 k-points, bands at 192 k-points): 23 s on 4 vCPUs (AMD EPYC).", "Together these used 23 vCPU-minutes."]}}